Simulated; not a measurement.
{"formula": "Ho2NiSn6", "space_group": "Cmmm", "property": "surface energy and work function", "of": {"face": "(0 1 0)", "terminations": ["2 Sn, with Ni at 1.56 Å beneath it as cut", "Ho, with Sn at 0.69 Å beneath it as cut"]}, "method": {"name": "r²SCAN on a slab", "program": "our DFT code", "known_error": "In our r²SCAN tests, work functions were 0.2 eV too low on average and up to 0.7 (37 faces of 16 crystals), and five elements' mean surface energies within 21% of measurement; compounds' are untested."}, "notes": ["The surface stress is rough: in our test on one face of a metal, it went from 0.8 to 1.9 N/m with the mesh and the thickness.", "The cut breaks 21.2 Ho–Sn (3.26 Å) bonds per nm², for the two new faces together.", "The slab's two sides differ, so its energy and stress are their means, and any pair of numbers is in the order of the terminations.", "The slab is bare and stoichiometric. A learned potential (PET-OMat) chose its cut and starting positions, from which r²SCAN relaxed it, with its middle held. A reconstruction may have been missed, and no other thickness was tried.", "The values leave out spin–orbit coupling.", "The remaining notes are on the crystal's structure and ground state.", "Ho is calculated as trivalent, with its 4f electrons held in the core, so their moment and levels are left out. Its PAW file is pslibrary's, regenerated with an added f projector that was set by agreement with VASP.", "The ground state's values with spin–orbit coupling are our DFT code's without it, plus the changes that VASP finds in r²SCAN, since our DFT code can't add it with our PAW files that hold 4f electrons in the core."], "caution": "The crystal's structure or ground state is in some doubt; see the notes after the results.", "structure": {"cell": {"a": 4.317, "b": 22.728, "c": 4.376}, "sites": [["Ho", "4i", 0, 0.1758, 0], ["Ni", "2c", 0.5, 0, 0.5], ["Sn", "4i", 0, 0.4316, 0], ["Sn", "4j", 0, 0.0693, 0.5], ["Sn", "4j", 0, 0.2937, 0.5]], "relaxed_in": "r²SCAN", "starting_structure": "a calculated one from the Open Quantum Materials Database", "slab": {"atoms": 9, "thickness_A": 11.4, "surface_cell": {"a": 4.32, "b": 4.38, "gamma": 90.0}}}, "values": {"mean_surface_energy_J_per_m2": 0.89, "work_function_eV": [4.38, 2.77], "mean_tensile_surface_stress_averaged_over_directions_N_per_m": -0.2, "outer_atoms_move_out_from_slab_middle_A": [{"Sn": 0.0}, {"Ho": -0.34}]}, "ground_state": {"method": "r²SCAN", "program": "our DFT code", "energy_above_hull_meV_per_atom": 0, "magnetic_order_without_4f_moments": "none"}, "notes_on_the_results": {"notes": ["The remaining notes are on the crystal's structure and ground state.", "Learned potentials relaxed some other structures of this formula and put them higher, and DFT didn't calculate them, so one may still be lower."]}, "run_times": {"this_property": ["The learned potential PET-OMat, first guess at the structure, which DFT may not use (9 atoms): 11 s on 4 vCPUs (AMD EPYC).", "The learned potential PET-OMat, screening and relaxations of candidate slabs, 3 runs (at most 112 atoms): from 44 s (1 face) to 3.3 min (14 faces) on 16 vCPUs (AMD EPYC), summing to 4.8 min.", "Our DFT code, r²SCAN relaxation in a fixed cell, 5 runs (cell with vacuum): from 16 s (9 atoms, 81 k-points, 4 steps) to 87 s (27 atoms, 36 k-points, 6 steps) on 16 vCPUs (AMD EPYC), summing to 5.2 min.", "Our DFT code, r²SCAN single point (9 atoms, 169 k-points, cell with vacuum): 54 s on 4 vCPUs (AMD EPYC).", "Our DFT code, r²SCAN single point, 7 runs: from 23 s (9 atoms, 1,014 k-points) to 79 s (27 atoms, 65 k-points, cell with vacuum) on 16 vCPUs (AMD EPYC), summing to 5.1 min.", "Together these used 4.1 vCPU-hours.", "These runs were for 5 cuts of its faces together."]}}